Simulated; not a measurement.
{"formula": "Er3Al5O12", "space_group": "Ia-3d", "property": "the elastic constants, and the bulk, shear and Young's moduli, in a hybrid", "method": {"name": "small strains in a hybrid, starting from the crystal as relaxed in B3LYP", "program": "dft", "run_in": "B3LYP", "as_run": ["The DFT code strained the relaxed crystal in B3LYP. Its stresses are corrected for a coarse k-mesh by runs of r²SCAN."], "in_general": "The crystal is strained slightly along each independent direction, in the hybrid that relaxed it and its own magnetic order. Each cell's atoms are relaxed on a coarse k-mesh, and r²SCAN's change of stress on a fine one corrects for that, except in a magnetic or correlated insulator, or where a strain nearly closes r²SCAN's gap. The moduli are Hill's means at 0 K. The DFT code relaxes the crystal and each strained cell's atoms, and gives the stresses. Our own scripts combine them and fit the constants.", "caveats": ["Our PAW files hold the 4f electrons of Er in the core, as those of a trivalent ion, so its 4f moments and levels are left out unless a method treats that shell by name."]}, "notes": ["The DFT code strained the relaxed crystal in B3LYP. Its stresses are corrected for a coarse k-mesh by runs of r²SCAN."], "structure": {"cell": {"a": 12.019}, "sites": [["Er", "24c", 0.125, 0, 0.25], ["Al", "16a", 0, 0, 0], ["Al", "24d", 0.375, 0, 0.25], ["O", "96h", 0.0301, 0.0506, 0.6495]], "relaxed_in": "B3LYP", "starting_structure": "a measured one from the Crystallography Open Database"}, "values": {"bulk_modulus_in_GPa": 183, "shear_modulus_in_GPa": 114, "Young's_modulus_in_GPa": 284}, "notes_on_the_results": {"notes": ["Elastic constants in GPa (atoms relaxed under strains of about 1%): C₁₁ = 328, C₁₂ = 110, C₄₄ = 118.", "A polycrystal, by Hill's mean: bulk modulus 183 GPa, shear modulus 114 GPa, Young's modulus 284 GPa, Poisson's ratio 0.24.", "Held at B3LYP's lattice and not its own, and with its atoms relaxed, r²SCAN gives a bulk modulus of 176 GPa and a shear modulus of 113 GPa."]}, "run_times": {"this_calculation": ["r²SCAN relaxation in a fixed cell for the elastic constants, 3 runs (80 atoms, 3×3×3 k-mesh): from 22 s (3 steps) to 39 s (5 steps) on 16 vCPUs, summing to 95 s.", "B3LYP relaxation in a fixed cell for the elastic constants, 2 runs (80 atoms, 2 k-points, 3 steps): 7.2 to 8.4 min each on 16 vCPUs (AMD EPYC).", "r²SCAN single point for the elastic constants, 2 runs (80 atoms, 2 k-points): 11 to 12 s each on 4 vCPUs (AMD EPYC).", "r²SCAN single point for the elastic constants, 2 runs (80 atoms, 3×3×3 k-mesh): 16 to 65 s each on 16 vCPUs (Intel Xeon).", "Together these used 5.0 vCPU-hours."]}}